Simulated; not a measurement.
{"formula": "NiGe", "space_group": "Pnma", "property": "dilute substitutional solute", "of": {"solute": "Sc"}, "method": {"name": "r²SCAN supercell, relaxed in a fixed cell and corrected for its strain", "program": "dft", "known_error": "In pure non-magnetic metals, plain r²SCAN missed 22 measured heats of solution by 0.13 eV on average and up to 0.5, 32 changes of volume by 0.6 Å³ and up to 3.8, with transition metals' the worst, and 18 bindings with a vacancy by 0.07 eV and up to 0.2, and all three heats at saturation were 0.3 to 0.7 eV too high; no compound was checked."}, "notes": ["One atom of Sc took the place of one of Ge or Ni in a supercell of 64 atoms that repeats every 10.5 Å, and the atoms were relaxed in the fixed cell. Each of two unlike sites was calculated.", "No site between the atoms was calculated. Each relaxation kept its starting symmetry, so a lower form with less would have been missed. Zero-point motion and the entropy of vibrations are left out."], "structure": {"cell": {"a": 5.317, "b": 3.443, "c": 5.807}, "sites": [["Ni", "4c", 0.0049, 0.25, 0.1924], ["Ge", "4c", 0.1906, 0.25, 0.5857]], "relaxed_in": "r²SCAN", "starting_structure": "a measured one from the Crystallography Open Database"}, "values": {"replaces": "Ge", "heat_of_solution_from_its_element_eV": -0.68, "chemical_potential_of_the_replaced_atom_for_that_heat_from_its_element_eV": -0.23, "heat_of_solution_at_saturation_eV": 1.45, "change_of_volume_Å3_per_solute_atom": 4.3}, "ground_state": {"method": "r²SCAN", "program": "dft", "energy_above_hull_meV_per_atom": 0, "magnetic_order": "none"}, "notes_on_the_results": {"notes": ["Its heat of solution on Ge is −0.68 eV, counted from hcp Sc (space group P6_3/mmc, ferromagnetic in r²SCAN, unlike the real metal; the moments lower it by about 40 meV per atom), so dissolving it gives off heat. That is for the growth of the host that favours the solute most, with a chemical potential, counted from the element at 0 K, of −0.23 eV for Ge, in equilibrium with solid Ni₃Ge₂ (structure by analogy). It would be 0.32 eV on Ni, in the growth that favours each. At saturation the heat on Ge is 1.45 eV, with chemical potentials, counted from the elements at 0 K, of −2.10 eV for Sc and −0.20 eV for Ge, in equilibrium with solid Sc₃Ni₄Ge₄ from the Materials Project and solid ScNi₆Ge₄ from OQMD. The higher that is, the less dissolves.", "Relaxing moves the nearest atoms: 6 Ni by between 0.02 Å inwards and 0.26 Å outwards. By the cell's stress and the host's bulk modulus, each atom of Sc would swell the crystal by 4.3 Å³, or 32% of a mean atom's volume. The Sc has next to no moment."]}, "run_times": {"this_property": ["Choice of a supercell: 3 s on 16 vCPUs (Intel Xeon).", "r²SCAN single point, 7 runs: from 8 s (8 atoms, 1,536 k-points) to 4.7 min (64 atoms, 192 k-points) on 16 vCPUs (AMD EPYC), summing to 12 min.", "r²SCAN relaxation in a fixed cell, 4 runs (64 atoms, 3×3×3 k-mesh): from 87 s to 3.2 min (both of those: 4 steps) on 16 vCPUs (AMD EPYC), summing to 8.0 min.", "Together these used 5.5 vCPU-hours.", "Its runs, timed or not, include those on the perfect crystal, but not any shared ones behind its elements' energies and its competing phases."]}}